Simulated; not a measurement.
{"subject": "ZnSe with Cu on 6.25% of the Zn sites (1.4×10²¹ cm⁻³)", "series": ["Dopants on 6.25% of the Zn sites of ZnSe (1.4×10²¹ cm⁻³)", "Cu on Zn in ZnSe"], "host": {"name": "ZnSe", "space_group": "F-43m", "conventional_vectors_ang": {"a": [5.667, 0.0, 0.0], "b": [0.0, 5.667, 0.0], "c": [0.0, 0.0, 5.667]}, "about": "Its lattice was relaxed beforehand in our DFT code, with r²SCAN.", "conduction_edge_at": "Γ", "valence_edge_at": "Γ"}, "cell": {"about": "One neutral dopant in a periodic cell with the undoped lattice, so the dopants form an ordered array, all of them substitutional, with no pairs, clusters or compensating defects. It doesn't show whether so much can be dissolved, or how much of it would be active in a real sample. In particular, one neutral dopant can't form a negative DX centre by taking another's electron.", "formula": "Zn15Se16Cu", "nearest_dopants_apart_ang": 9.8, "vectors_ang": [[-5.667, 5.667, 5.667], [5.667, -5.667, 5.667], [5.667, 5.667, -5.667]]}, "structure": {"method": "r²SCAN in VASP 6.6.1 (our patched build), on a k-mesh of 3×3×3, through Γ, with our own optimiser. PBEsol first relaxed 6 starts with no symmetry in a cell of 64 atoms: the dopant on its site, with its neighbours moved out or in, with a bond broken in either of two ways, and shaken. r²SCAN then relaxed the lowest few there, each with the symmetry that it nearly had, and the best once more with no symmetry and a bond stretched. The lowest, and up to three others that might be lower at this concentration, were then relaxed in this cell. A form with less symmetry is taken only if it's lower by about 0.03 eV. In r²SCAN, a dopant whose valence differs from the replaced atom's began with a moment, and unless one is given lost it, or was lower without it. A hybrid's own relaxation, which wasn't run, might trap a carrier that this leaves free.", "site": "Zn site, beside 4 Se", "point_group": "-43m", "keeps_the_site's_symmetry": true, "dopant's_move_ang": 0.0, "bonds_ang": ["Se 2.408", "Se 2.408", "Se 2.408", "Se 2.408"], "the_replaced_atom's_bonds_ang": ["Se 2.454", "Se 2.454", "Se 2.454", "Se 2.454"], "atoms_near_the_dopant_ang": ["Cu 0.000 0.000 0.000", "Se 1.390 -1.390 -1.391", "Se -1.391 1.391 -1.391", "Se -1.391 -1.391 1.390", "Se 1.391 1.390 1.390", "Zn -0.016 -2.819 2.819", "Zn -0.016 2.819 -2.819", "Zn -2.819 -0.016 2.819", "Zn 2.819 2.819 0.016", "Zn 2.819 0.016 2.819", "Zn -2.819 2.819 -0.016", "Zn 0.016 2.819 2.819", "Zn 0.016 -2.819 -2.819", "Zn 2.819 -0.016 -2.819", "Zn 2.819 -2.819 -0.016", "Zn -2.819 0.016 -2.819", "Zn -2.819 -2.819 0.016"]}, "lattice_strain": {"method": "r²SCAN in VASP 6.6.1 (our patched build): the doped cell's stress, less the undoped cell's and corrected for the plane waves' cutoff and the forces left on its atoms, over the host's stiffness. This is the strain that would free the cell, to first order, averaged over the dopant's orientations. It includes the free carriers' own effect. The bands below are at the undoped lattice, and the gap's further change is the undoped host's under this strain, in r²SCAN.", "known_error": "Against measured lattices, for 17 dopants in Si, Ge, diamond, GaAs, GaSb and two oxides, the median error in the strain over the dopants' density was 0.25 Å³, or 9%, with every sign right, which passed our check. In those oxides, Nb's in SrTiO₃ was 1% too large, and Sn's in In₂O₃ 37% too small. It has no layered host.", "mean_linear_strain_percent": -0.267, "linear_strain_over_the_dopants'_density_ang3": -1.94, "gap's_further_change_eV": 0.034}, "bands": {"method": "Each method is a self-consistent run in VASP 6.6.1 (our patched build) on the structure above, with a Gaussian smearing of 0.08 eV and no spin–orbit coupling. Our own script unfolds its orbitals by projecting them on the host's Bloch states. A doped cell's band edge is where most of the weight of the host's edge state has gone, so the dopant's own states may lie in the gap beyond it. Where the dopant splits degenerate states, an edge or valley is the mean of those that fold onto one k-point of the cell. Changes are from the same cell with no dopant, and an edge's own shift is against the mean potential at the cores of the host's atoms beyond the dopant's neighbours. A share on an atom is that of the weight within all the atoms' spheres. Carriers count as free where over half of their orbital (or 35%, if that gives a whole number of them) lies on the host's few states nearest the edge, or nearly all on its nearest dozen, and the edge itself holds some. Two filled orbitals that share one such state evenly count as one. The plane waves reach 430 eV, with the PAW files Cu_GW, Se_GW and Zn_GW. The undoped host's Fermi surface for that many carriers comes from fine k-meshes of its primitive cell, in the same method, at 0 K, and gives the rigid bands' values. The unfolded band's shift and slope at 4 pairs of k-points then give the values with the dopant, and those with the same carriers in a uniform background in its place. Those points lie away from the array's Bragg planes, on HSE06's surface for the nearest of 0.5, 1, 2 or 3 carriers in the cell. An ordered array also slows an orbital just by mixing in the host's states that it folds nearby, as a random alloy wouldn't. So the slope is divided by that which the same mixture of up to 14 of the nearest would have in the rigid bands. The Fermi level and the edges keep the array's repulsion between those states, except among nearly level ones, whose mean is taken. The optical mass is ne²/ε₀ωp², with ωp unscreened, so a measured plasma edge lies lower by about √ε∞. It has no enhancement by phonons. None of these functionals has the carriers' dynamical screening, which narrows a real doped crystal's gap, and only the hybrid has part of their exchange. The absorption edge is the lowest vertical transition that the carriers don't block, whether or not it's allowed, with no excitons or band tails. The band that holds no carriers is taken to shift as its edge does. The array folds host states near the valence edge onto each other, and the dopant's self-consistent potential mixes them. The scattering potential is the root-mean-square matrix element between those that first become nearly level, about 0.21 eV from the edge and 0.78 Å⁻¹ apart, times the cell's volume. Where a second band is nearly level at the same wavevector, the mean includes the element with it too, which may be zero by symmetry. In the Born approximation the rate of scattering between them goes as its square. It isn't a mobility, and says nothing of scattering between other states. It's left out where the dopant mixes them strongly with further levels. Levels are from the doped cell's valence edge, and their ranges are over the k-points that were run. The dopant's own are the states with over a quarter of their weight on it, within the energies that were looked at. For these levels, an edge that isn't well defined is taken as the undoped cell's, aligned by the potential at the cores, or, in a cell with no free carriers or partly filled band, as its lowest empty level, if that is higher.", "known_error": "The masses missed our check against measured plasma energies: for 10 pairs of host and dopant, HSE06's median error was 32%, and the meta-GGAs' 19 to 34%. In HSE06, Mo in In₂O₃ got no mass, and counts as a miss. P in Ge was within 1%, Sn in In₂O₃ about 10% too light, C in GaAs 45% too heavy, and Nb in SrTiO₃ 65% too light. Two labs' masses for Al in ZnO themselves differ by a factor of 1.8. The rise of the absorption edge, or of the Fermi level over the valence edge, missed our check: for 10 donors in oxides and GaN, HSE06's was always above the measured one, by a median of 0.24 eV, or 82%, and the meta-GGAs' by 0.23 to 0.29 eV. It had the right order in 39 of the 41 pairs of one lab's samples that differ by over 0.05 eV. The gap's narrowing by carriers missed our check: for Si in β-Ga₂O₃ and Zn in GaAs, HSE06 gave only about 12% of that inferred from measurements, and the meta-GGAs about 5%. Which of a dopant's carriers are bound, and its own levels, weren't checked against measurements, and one dopant in a cell can't be a mixture of charge states. Mo on 6.25% of In₂O₃'s In sites has no free electrons here in HSE06, though measured Mo-doped films have 2 to 5×10²⁰ cm⁻³. In our tests on F in ZnO and Al in Si, a cutoff of 620 eV with finer grids moved the meta-GGAs' change of gap, Fermi level and mass by at most 1%. For Al in 54 atoms of Si, a finer k-mesh moved HSE06's by 3%, 1% and under 1%. The array's shape matters. For 147 dopants in two shapes of cell, scaled to one concentration, r²SCAN's change of gap differed by a median of 0.012 eV (28% of it), and for one in ten by over 0.04 eV, or more than its own size. Between two shapes of cell, for 120 donors and acceptors in r²SCAN, the dopant's effect on the Fermi level differed by a median of 0.006 eV (2% of its depth), and for one in ten by over 0.04 eV (9%). Its effect on the mass differed by under 4% of the mass for nine in ten. ", "HSE06, a screened hybrid": {"k_mesh": "2×2×2, shifted off Γ", "spin": "It was started with a moment, and the array's moments are all parallel. An edge's level is the two spins' mean.", "outcome": "Each dopant gives 1 free hole to the host's valence band, or 1.4×10²¹ cm⁻³.", "moment_bohr_magnetons": {"in_the_dopant's_sphere": 0.22, "in_its_neighbours'": 0.32}, "undoped_gap_eV": 2.377, "gap_change_eV": -0.176, "conduction_edge": {"shift_eV": 0.075, "weight_kept_percent": 99, "on_the_dopant_percent": 1.8, "minority_spin_over_majority_eV": 0.007}, "valence_edge": {"shift_eV": 0.25, "weight_kept_percent": 79, "on_the_dopant_percent": 15.0, "split_in_the_minority_spin_between": [{"shift_eV": -0.503, "weight_percent": 19}, {"shift_eV": 0.378, "weight_percent": 79}], "minority_spin_over_majority_eV": 0.256}, "free_holes": {"with_the_dopant": {"fermi_level_below_the_valence_edge_eV": 0.115, "fermi_level_below_the_conduction_edge_eV": 2.317, "optical_mass_in_electron_masses": 0.766, "unscreened_plasma_energy_eV": 1.57}, "undoped_in_a_uniform_background": {"gap_change_eV": 0.0, "fermi_level_below_the_valence_edge_eV": 0.238, "absorption_edge's_rise_eV": 0.43, "optical_mass_in_electron_masses": 0.685, "unscreened_plasma_energy_eV": 1.66}, "undoped_with_rigid_bands": {"fermi_level_below_the_valence_edge_eV": 0.231, "absorption_edge's_rise_eV": 0.424, "optical_mass_in_electron_masses": 0.687, "unscreened_plasma_energy_eV": 1.66, "states_at_the_fermi_level_per_eV_cm3": 9.2e+21}}, "band_at_the_fermi_surface": {"slope_over_the_undoped_band's": 0.96, "at_each_pair_of_k_points": [0.95, 0.96, 0.96, 0.96], "with_only_the_seven_nearest_put_down_to_the_array": 0.93, "with_the_array's_own_slowing": 0.83, "weight_kept_percent": 68, "on_the_dopant_percent": 19.0, "mostly_in_its_shell": "d", "on_the_replaced_atom_when_undoped_percent": 1.2}, "scattering_potential_for_holes_eV_ang3": 130.0, "dopant's_own_levels": [{"shell": "d", "lies": "in the valence band", "spin": "minority", "filled_percent": 100, "on_the_dopant_percent": 41}, {"shell": "d", "lies": "in the valence band", "spin": "minority", "mean_eV": -0.19, "range_eV": [-0.22, -0.13], "filled_percent": 56, "on_the_dopant_percent": 31}], "energies_looked_at_eV": [-1.2, 5.7], "notes": ["The mass with the dopant is rough, and may change much with the cell, since the band keeps only 56% of its weight at the sampled k-points."]}, "r²SCAN, a meta-GGA": {"k_mesh": "6×6×6, shifted off Γ", "spin": "It was started with a moment, and lost it.", "outcome": "Each dopant gives 1 free hole to the host's valence band, or 1.4×10²¹ cm⁻³.", "undoped_gap_eV": 1.85, "gap_change_eV": -0.211, "conduction_edge": {"shift_eV": 0.084, "weight_kept_percent": 99, "on_the_dopant_percent": 1.9}, "valence_edge": {"shift_eV": 0.295, "weight_kept_percent": 77, "on_the_dopant_percent": 26.0, "split_between": [{"shift_eV": -0.471, "weight_percent": 20}, {"shift_eV": 0.297, "weight_percent": 77}]}, "free_holes": {"with_the_dopant": {"fermi_level_below_the_valence_edge_eV": 0.15, "fermi_level_below_the_conduction_edge_eV": 1.789, "optical_mass_in_electron_masses": 0.826, "unscreened_plasma_energy_eV": 1.51}, "undoped_in_a_uniform_background": {"gap_change_eV": 0.037, "fermi_level_below_the_valence_edge_eV": 0.223, "absorption_edge's_rise_eV": 0.451, "optical_mass_in_electron_masses": 0.718, "unscreened_plasma_energy_eV": 1.62}, "undoped_with_rigid_bands": {"fermi_level_below_the_valence_edge_eV": 0.225, "absorption_edge's_rise_eV": 0.415, "optical_mass_in_electron_masses": 0.71, "unscreened_plasma_energy_eV": 1.63, "states_at_the_fermi_level_per_eV_cm3": 9.5e+21}, "rigid_bands'_change_with_spin_orbit_coupling": {"fermi_level's_depth_eV": 0.102, "optical_mass_percent": 27}}, "band_at_the_fermi_surface": {"slope_over_the_undoped_band's": 0.86, "at_each_pair_of_k_points": [0.86, 0.86, 0.86], "with_only_the_seven_nearest_put_down_to_the_array": 0.82, "with_the_array's_own_slowing": 0.72, "weight_kept_percent": 56, "on_the_dopant_percent": 33.0, "mostly_in_its_shell": "d", "on_the_replaced_atom_when_undoped_percent": 1.4}, "scattering_potential_for_holes_eV_ang3": 140.0, "dopant's_own_levels": [{"shell": "d", "lies": "in the valence band", "mean_eV": -0.37, "range_eV": [-0.59, -0.05], "filled_percent": 89, "on_the_dopant_percent": 45}], "energies_looked_at_eV": [-1.2, 5.1], "notes": ["At some of the sampled k-points the unfolded band isn't well defined, and the values rest on the others.", "It may also have a state with a moment, as another method does. Their energies weren't compared.", "The mass with the dopant is rough, and may change much with the cell, since the band keeps only 55% of its weight at the sampled k-points."]}, "TASK, a meta-GGA made for band gaps": {"k_mesh": "6×6×6, shifted off Γ", "spin": "It was started with a moment, and the array's moments are all parallel. An edge's level is the two spins' mean.", "outcome": "The dopant mixes so strongly with the host's valence band that its holes are neither clearly free nor clearly bound, so they are given no number, Fermi level or mass.", "moment_bohr_magnetons": {"cell": 0.93, "in_the_dopant's_sphere": 0.29, "in_its_neighbours'": 0.26}, "undoped_gap_eV": 2.808, "conduction_edge": {"shift_eV": 0.075, "weight_kept_percent": 99, "on_the_dopant_percent": 1.8, "minority_spin_over_majority_eV": 0.004}, "valence_edge": {"note": "It isn't well defined, since the dopant spreads its weight over levels that lie well apart.", "split_in_the_minority_spin_between": [{"shift_eV": -0.426, "weight_percent": 28}, {"shift_eV": 0.396, "weight_percent": 70}]}, "impurity_bands_in_the_gap": [{"spin": "minority", "mean_eV": 0.17, "range_eV": [-0.02, 0.4], "filled_percent": 53, "on_the_dopant_percent": 48, "on_its_neighbours_percent": 27, "can_hold_electrons": 2}], "dopant's_own_levels": [{"shell": "d", "lies": "in the valence band", "spin": "majority", "mean_eV": -0.33, "range_eV": [-0.6, -0.04], "filled_percent": 100, "on_the_dopant_percent": 37}, {"shell": "d", "lies": "in the gap", "spin": "minority", "mean_eV": 0.08, "range_eV": [-0.1, 0.36], "filled_percent": 74, "on_the_dopant_percent": 53}], "energies_looked_at_eV": [-0.9, 6.4]}, "LAK, a meta-GGA made for gaps and bonding": {"k_mesh": "6×6×6, shifted off Γ", "spin": "It was started with a moment, and the array's moments are all parallel. An edge's level is the two spins' mean.", "outcome": "The dopant mixes so strongly with the host's valence band that its holes are neither clearly free nor clearly bound, so they are given no number, Fermi level or mass.", "moment_bohr_magnetons": {"cell": 0.88, "in_the_dopant's_sphere": 0.28, "in_its_neighbours'": 0.25}, "undoped_gap_eV": 2.324, "conduction_edge": {"shift_eV": 0.072, "weight_kept_percent": 99, "on_the_dopant_percent": 1.9, "minority_spin_over_majority_eV": 0.013}, "valence_edge": {"note": "It isn't well defined, since the dopant spreads its weight over levels that lie well apart.", "split_in_the_minority_spin_between": [{"shift_eV": -0.411, "weight_percent": 27}, {"shift_eV": 0.378, "weight_percent": 70}]}, "impurity_bands_in_the_gap": [{"spin": "minority", "mean_eV": 0.15, "range_eV": [-0.03, 0.38], "filled_percent": 55, "on_the_dopant_percent": 46, "on_its_neighbours_percent": 28, "can_hold_electrons": 2}], "dopant's_own_levels": [{"shell": "d", "lies": "in the valence band", "spin": "majority", "mean_eV": -0.3, "range_eV": [-0.57, 0.07], "filled_percent": 100, "on_the_dopant_percent": 37}, {"shell": "d", "lies": "in the gap", "spin": "minority", "mean_eV": 0.07, "range_eV": [-0.12, 0.34], "filled_percent": 75, "on_the_dopant_percent": 52}], "energies_looked_at_eV": [-0.9, 5.9]}}, "run_times": ["PBEsol relaxation of a doped cell in VASP, 6 runs (64 atoms): 391 to 905 s each on 8 vCPUs (AMD EPYC, Intel Xeon).", "r²SCAN relaxation of a doped cell in VASP, 4 runs (64 atoms): 2,110 to 10,110 s each on 32 vCPUs (AMD EPYC, Intel Xeon).", "r²SCAN relaxation of a doped cell in VASP, 2 runs (32 atoms): 314 to 510 s each on 16 vCPUs (AMD EPYC).", "r²SCAN bands of the doped cell in VASP (32 atoms): 589 s on 16 vCPUs (Intel Xeon).", "r²SCAN stress of the doped cell in VASP (32 atoms): 2,818 s on 16 vCPUs (AMD EPYC).", "r²SCAN stress of the undoped cell in VASP (32 atoms): 493 s on 16 vCPUs (AMD EPYC).", "r²SCAN bands of the doped cell in VASP (32 atoms): 760 s on 32 vCPUs (AMD EPYC).", "r²SCAN bands of the undoped cell in VASP (32 atoms): 495 s on 32 vCPUs (AMD EPYC).", "r²SCAN bands of the undoped cell with carriers in a uniform background in VASP (32 atoms): 381 s on 32 vCPUs (AMD EPYC).", "TASK bands of the doped cell in VASP (32 atoms): 537 s on 32 vCPUs (AMD EPYC).", "TASK bands of the undoped cell in VASP (32 atoms): 371 s on 32 vCPUs (AMD EPYC).", "TASK bands of the undoped cell with carriers in a uniform background in VASP (32 atoms): 654 s on 32 vCPUs (AMD EPYC).", "LAK bands of the doped cell in VASP (32 atoms): 674 s on 32 vCPUs (Intel Xeon).", "LAK bands of the undoped cell in VASP (32 atoms): 304 s on 32 vCPUs (AMD EPYC).", "LAK bands of the undoped cell with carriers in a uniform background in VASP (32 atoms): 801 s on 32 vCPUs (Intel Xeon).", "HSE06 bands of the doped cell in VASP (32 atoms): 2,136 s on 32 vCPUs (AMD EPYC).", "HSE06 bands of the undoped cell in VASP (32 atoms): 1,383 s on 32 vCPUs (AMD EPYC).", "HSE06 bands of the undoped cell with carriers in a uniform background in VASP (32 atoms): 1,270 s on 32 vCPUs (AMD EPYC)."]}